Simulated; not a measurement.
{"material": "amorphous Si₅₂Y₂₉K₁₃Ca₆ oxide", "nominal_atomic_percent": {"Ca": 2.31, "K": 5.0, "O": 61.54, "Si": 20.0, "Y": 11.15}, "how_its_cells_were_made": "The learned potential PET-MAD-S 1.6 cooled 6 melts of about 99 atoms (starting temperature 3700 to 4100 K) at 81 to 90 K/ps, with its pressure corrected to DFT's, to 45% of their starting temperature, and then to 300 K in a few ps. VASP, in r²SCAN+rVV10 without spin, then relaxed each glass's atoms and volume at 0 K. Springs kept the hot anions from pairing. So fast a quench leaves more disorder than a real glass has, and the composition may really crystallise or unmix.", "cell": "Number 2 of 6. One cell's values scatter about the glass's.", "atoms_in_the_cell": {"Ca": 3, "K": 5, "O": 62, "Si": 20, "Y": 11}, "structure": {"method": "A learned potential's quench, last relaxed in r²SCAN+rVV10 by our DFT code.", "cubic_cell_side_angstrom": 11.324, "positions_angstrom": {"Ca": [[6.32, 0.35, 2.64], [2.83, 5.21, 0.14], [1.53, 2.44, 5.03]], "K": [[6.34, 11.08, 9.34], [5.93, 6.6, 7.21], [9.09, 8.64, 8.01], [3.95, 10.13, 0.5], [9.28, 0.68, 10.48]], "O": [[9.77, 6.19, 9.22], [1.96, 9.22, 4.0], [3.51, 6.55, 9.17], [4.76, 6.32, 0.37], [11.12, 7.15, 11.18], [10.69, 2.96, 9.49], [0.12, 9.91, 10.37], [8.87, 3.94, 3.72], [9.56, 5.72, 1.84], [5.07, 0.99, 4.37], [7.9, 3.04, 8.29], [6.71, 7.79, 0.75], [8.96, 1.74, 5.45], [9.9, 0.25, 8.02], [0.97, 5.21, 9.66], [8.94, 8.87, 1.37], [0.53, 7.78, 8.74], [0.13, 7.61, 2.58], [9.04, 3.03, 1.43], [10.86, 1.06, 1.11], [10.38, 6.15, 4.26], [4.25, 9.52, 5.08], [1.1, 10.33, 8.01], [3.52, 7.08, 4.43], [10.6, 2.07, 3.48], [2.19, 3.05, 2.96], [4.75, 11.27, 6.91], [10.73, 3.54, 5.72], [6.5, 7.44, 4.35], [7.39, 10.1, 4.15], [7.82, 4.82, 0.38], [8.6, 0.73, 2.56], [4.18, 8.76, 7.63], [2.59, 9.06, 9.7], [1.99, 4.95, 4.63], [1.86, 2.99, 8.63], [5.07, 8.44, 10.04], [7.09, 5.21, 2.73], [0.63, 1.12, 6.75], [1.7, 0.6, 3.75], [6.73, 6.34, 9.83], [3.93, 1.07, 9.62], [1.36, 7.2, 5.93], [3.85, 1.5, 0.87], [7.41, 4.6, 6.17], [4.26, 3.66, 10.42], [3.39, 5.33, 2.33], [8.09, 8.99, 10.29], [1.6, 10.44, 1.64], [6.19, 2.13, 6.48], [6.14, 1.99, 10.82], [8.73, 8.12, 5.37], [10.69, 10.09, 6.01], [11.0, 10.12, 3.35], [0.75, 5.09, 2.29], [6.47, 9.17, 6.43], [1.47, 3.21, 11.26], [4.28, 8.64, 2.57], [5.63, 4.15, 8.06], [3.52, 2.12, 6.39], [6.69, 10.49, 0.77], [3.52, 5.62, 6.56]], "Si": [[4.91, 9.69, 6.51], [9.74, 2.92, 4.62], [9.77, 1.72, 2.06], [4.9, 1.36, 5.88], [2.14, 4.63, 3.04], [11.17, 11.08, 7.18], [1.27, 10.51, 3.22], [8.38, 4.48, 1.93], [4.5, 2.05, 10.82], [5.79, 7.17, 10.82], [11.27, 6.54, 9.68], [1.02, 9.24, 9.27], [3.77, 8.11, 9.09], [10.89, 6.11, 2.72], [0.82, 3.51, 9.82], [3.5, 8.65, 3.95], [2.55, 6.25, 5.49], [6.8, 3.47, 7.15], [7.26, 8.73, 4.98], [7.61, 9.24, 0.5]], "Y": [[1.74, 1.56, 1.5], [9.29, 11.13, 4.41], [2.6, 0.96, 8.0], [5.24, 6.58, 2.54], [6.67, 3.96, 10.1], [11.17, 8.18, 4.81], [11.07, 9.19, 1.07], [8.78, 6.74, 11.11], [8.18, 5.86, 4.61], [9.94, 2.46, 7.53], [3.5, 4.47, 8.31]]}}, "density": {"method": "The volume that VASP's r²SCAN+rVV10 gave after the learned potential's quench.", "known_error": "It was 4% from the measured density (root mean square) in 45 oxide glasses and dense films.", "g_per_cm3": 3.26}, "thermal_conductivity": {"method": "Calculated by the harmonic theory of Allen and Feldman, in r²SCAN+rVV10 without spin, by our plane-wave PAW DFT code. That relaxed the cell's atoms again at its volume, to 0.003 eV/Å, and found its force constants by perturbation theory, at 500 eV and Γ. They were interpolated to 4×4×4 wavevectors, with the long-ranged forces of the Born charges. A mode's diffusivity sums its couplings to the others by the heat flux, and we gave that sum's delta function a Gaussian's standard deviation of 1.2 meV, which is four spacings of the lower half of the modes. The modes have Bose–Einstein statistics, and the structure is frozen at every temperature. Anharmonicity, the long free paths of sound waves, any electrons' heat and a film's interfaces are left out.", "known_error": "It usually reads low, and it failed its check on films. For about 55 bulk oxide glasses at room temperature, it gave a median 0.8 of the measured value, and 0.65 to 1.1 for eight in ten. About a quarter of those were measured as diffusivities, which we multiplied by our own heat capacities. For 19 oxide and nitride films the median was 0.8 too, but that range was 0.5 to 1.6, and it predicted the changes between one laboratory's films no better than assuming none. In–Zn and In–Ga–Zn oxides read 0.45 to 0.75, and no oxide of Hf or Zr could be checked. Other temperatures are nearly unchecked, and the cold values can be much lower still, as Si₃N₄'s was at 100 K.", "at_300_k_w_per_m_k": 0.645, "along_x_y_and_z_at_300_k_w_per_m_k": [0.616, 0.707, 0.612], "by_temperature_w_per_m_k": {"100 K": 0.378, "150 K": 0.489, "200 K": 0.56, "250 K": 0.609, "300 K": 0.645, "400 K": 0.693, "500 K": 0.723, "600 K": 0.742}}, "dielectric_response": {"method": "Perturbation theory in r²SCAN+rVV10 by our DFT code, on a shifted 2×2×2 mesh, with the ions' part from the harmonic modes at Γ. One soft mode can dominate that part in a cell.", "known_error": "These weren't themselves checked against measurements. In 356 oxide cells both constants were a median 2% above those of a method in VASP, whose static constant erred by about 25% against measured oxides. That one was 1.6 to 1.8 times too high for five of nine films with much La or Zr, and only 0.4 to 0.6 of the four highest measured constants, those of Nb₂O₅, SrTa₂O₆, LaLuO₃ and a bismuth borate.", "electronic_dielectric_constant": 2.72, "static_dielectric_constant": 8.39, "mean_born_charges_e": {"Ca": 2.43, "K": 1.21, "O": -1.84, "Si": 3.11, "Y": 3.51}}, "run_times": ["r²SCAN+rVV10 relaxation, perturbation theory with a field and Allen–Feldman sums in our DFT code (101 atoms): 562 s on 16 vCPUs (AMD EPYC)."]}